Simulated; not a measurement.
{"formula": "Ca3GeBr8", "space_group": "R-3m", "property": "effective masses", "method": {"name": "r²SCAN+rVV10 without spin–orbit coupling or phonons, as the bare bands' conductivity masses, averaged over each edge's carriers at 300 K", "program": "The DFT code and BoltzTraP2 26.3.1", "known_error": "In our tests against HSE06 with spin–orbit coupling, r²SCAN's mean masses were 8% off for the electrons of 12 semiconductors and 13% off for the holes of nine, which were mostly too light."}, "notes": ["A carrier's mass is the harmonic mean over directions.", "The distance to the next band is the least at one k-point, among the states within 0.1 eV of the edge.", "Coordinates of k are in the reciprocal axes of the conventional cell.", "The remaining notes are on the crystal's structure and ground state.", "The gap of a halide in r²SCAN+rVV10 is typically 25 to 35% too narrow, by our tests."], "values": {"electron_mass_mₑ": 0.7, "electron_masses_by_direction_mₑ": {"in the ab plane": 0.55, "along c": 1.6}, "electron_density_of_states_mass_mₑ": 0.78, "effective_density_of_conduction_states_at_300_K_per_cm3": 1.7e+19, "conduction_bottom_at": "zone-boundary point k = (0, 0, 1.5)", "distance_to_the_next_conduction_band_eV": 0.78, "hole_mass_mₑ": 1.8, "hole_masses_by_direction_mₑ": {"in the ab plane": 1.5, "along c": 2.9}, "hole_density_of_states_mass_mₑ": 6.6, "effective_density_of_valence_states_at_300_K_per_cm3": 4.3e+20, "valence_top_at": "zone-boundary point k = (0, 0.5, 1)", "distance_to_the_next_valence_band_eV": 0.92}, "structure": {"cell": {"a": 8.355, "c": 18.749}, "sites": [["Ca", "9d", 0.5, 0, 0.5], ["Ge", "3b", 0, 0, 0.5], ["Br", "6c", 0, 0, 0.2502], ["Br", "18h", 0.163, 0.837, 0.5831]], "relaxed_in": "r²SCAN+rVV10", "starting_structure": "a calculated one from the Alexandria database"}, "ground_state": {"method": "r²SCAN+rVV10", "program": "dft", "energy_above_hull_meV_per_atom": 5, "magnetic_order": "none"}, "notes_on_the_results": {"notes": ["The remaining notes are on the crystal's structure and ground state.", "The crystal's relaxation began in space group C2/m with 12 atoms in the primitive cell, and ended within 0.03 Å of the higher symmetry of space group R-3m."]}, "run_times": {"this_property": ["r²SCAN+rVV10 single point with band energies, 5 runs (12 atoms, 24 k-points): from 7 s (bands at 45 k-points) to 23 s (bands at 320 k-points) on 16 vCPUs, summing to 77 s.", "BoltzTraP2, band interpolation and Boltzmann transport (12 atoms, 3 bands, 540 irreducible k-points): 3 s on 4 vCPUs (Intel Xeon).", "Together these used 21 vCPU-minutes."]}}